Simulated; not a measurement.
{"formula": "C7H8MnO7", "space_group": "P3_221", "property": "electric field gradients and quadrupole couplings", "method": {"name": "r²SCAN+rVV10", "program": "dft", "known_error": "In our tests on 74 crystals, none a known magnet or with a U, 83 quadrupole couplings lay typically 10% from the measured ones, but small ones can be far off, and in four salts with nearly degenerate d orbitals Fe's Mössbauer splittings were mostly 1.6 to 3 times too large."}, "notes": ["The gradients are for atoms at rest. Vzz is the tensor's principal value of largest size. A coupling is the size of eQVzz/h, for the isotope's tabulated quadrupole moment Q (Stone, IAEA, INDC(NDS)-0833, 2021). A site's number counts its element's sites in the structure's order.", "The gradients are those of the magnetic state, whose order, uneven filling of the orbitals or slight distortion can give a site a gradient or an asymmetry that the structure's symmetry forbids. Where it makes a site's atoms differ, the largest is given. An NQR line leaves out the hyperfine field of that order, which would split it.", "Our tests had no ²H. Where water or a CH₃, NH₃ or NH₄ group turns, a measured coupling is an average, and can be far smaller.", "The remaining notes are on the crystal's structure and ground state.", "Without a U, the gap in r²SCAN+rVV10 of a compound with moments on an open d shell can be several times too narrow.", "r²SCAN+rVV10 can choose the wrong magnetic order, or give one to a crystal that really has none."], "caution": "Some of these results are doubtful; see the notes after them.", "structure": {"cell": {"a": 9.017, "c": 10.733}, "sites": [["Mn", "3a", 0.0305, 0, "2/3"], ["H", "6c", 0.0734, 0.4736, 0.6394], ["H", "6c", 0.128, 0.7492, 0.5506], ["H", "6c", 0.1835, 0.7967, 0.3609], ["H", "6c", 0.3024, 0.736, 0.4178], ["C", "3b", 0.2587, 0, "1/6"], ["C", "3b", 0.4221, 0, "1/6"], ["C", "3b", 0.7297, 0, "1/6"], ["C", "6c", 0.0411, 0.5185, 0.7233], ["C", "6c", 0.0448, 0.6741, 0.725], ["O", "3b", 0.8765, 0, "1/6"], ["O", "6c", 0.0551, 0.2196, 0.9295], ["O", "6c", 0.088, 0.7837, 0.6274], ["O", "6c", 0.1869, 0.7158, 0.421]], "relaxed_in": "r²SCAN+rVV10", "starting_structure": "a measured one from the Crystallography Open Database"}, "values": {"sites": {"Mn": {"Vzz_1e21_V_per_m2": -5.65, "asymmetry": 0.01, "Vzz_axis": "towards a neighbouring O", "isotope": "55Mn", "quadrupole_coupling_size_MHz": 45.1, "highest_NQR_line_MHz": 13.5}, "H1": {"Vzz_1e21_V_per_m2": 2.86, "asymmetry": 0.08, "isotope": "2H", "quadrupole_coupling_size_MHz": 0.198, "highest_NQR_line_MHz": 0.152}, "H2": {"Vzz_1e21_V_per_m2": 2.33, "asymmetry": 0.19, "isotope": "2H", "quadrupole_coupling_size_MHz": 0.161, "highest_NQR_line_MHz": 0.128}, "H3": {"Vzz_1e21_V_per_m2": 3.23, "asymmetry": 0.15, "isotope": "2H", "quadrupole_coupling_size_MHz": 0.223, "highest_NQR_line_MHz": 0.176}, "H4": {"Vzz_1e21_V_per_m2": 4.41, "asymmetry": 0.1, "isotope": "2H", "quadrupole_coupling_size_MHz": 0.305, "highest_NQR_line_MHz": 0.236}, "C1": {"Vzz_1e21_V_per_m2": 3.68, "asymmetry": 0.54}, "C2": {"Vzz_1e21_V_per_m2": 1.58, "asymmetry": 0.47}, "C3": {"Vzz_1e21_V_per_m2": -2.47, "asymmetry": 0.26}, "C4": {"Vzz_1e21_V_per_m2": 1.45, "asymmetry": 0.09}, "C5": {"Vzz_1e21_V_per_m2": -3.16, "asymmetry": 0.44}, "O1": {"Vzz_1e21_V_per_m2": 13.4, "asymmetry": 0.16, "isotope": "17O", "quadrupole_coupling_size_MHz": 8.32, "highest_NQR_line_MHz": 2.48}, "O2": {"Vzz_1e21_V_per_m2": -11.7, "asymmetry": 0.8, "isotope": "17O", "quadrupole_coupling_size_MHz": 7.22, "highest_NQR_line_MHz": 1.97}, "O3": {"Vzz_1e21_V_per_m2": 14.5, "asymmetry": 0.77, "isotope": "17O", "quadrupole_coupling_size_MHz": 9.0, "highest_NQR_line_MHz": 2.47}, "O4": {"Vzz_1e21_V_per_m2": -14.4, "asymmetry": 0.83, "isotope": "17O", "quadrupole_coupling_size_MHz": 8.94, "highest_NQR_line_MHz": 2.43}}}, "ground_state": {"method": "r²SCAN+rVV10", "program": "dft", "energy_above_hull_meV_per_atom": 163, "magnetic_order": "antiferromagnetic"}, "notes_on_the_results": {"notes": ["Among the atoms of Mn, Vzz lies along 3 different directions.", "By Löwdin's projections, Mn's d orbitals hold 5.24 electrons, and dxy + dx²−y² − (dxz + dyz)/2 − dz² is −0.03, with z along the axis of Vzz. These counts move charge from anions to cations, so they compare only between sites with like neighbours, and to about 0.03 electron. A positive imbalance makes Vzz more positive, but uneven p orbitals, which aren't counted, often outweigh it.", "Where the asymmetry is near 1, Vzz's sign and axis say little."]}, "run_times": {"this_property": ["r²SCAN+rVV10 single point with electric field gradients (138 atoms, 32 k-points, spin-polarised): 4.1 min on 16 vCPUs (AMD EPYC).", "r²SCAN+rVV10 single point (138 atoms, 32 k-points, spin-polarised): 4.9 min on 16 vCPUs (AMD EPYC).", "Together these used 2.4 vCPU-hours."]}}